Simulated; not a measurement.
{"formula": "ScCrS3", "space_group": "R-3", "property": "lattice thermal conductivity", "of": {"temperature_K": 300}, "method": {"name": "the phonons' Boltzmann equation with three-phonon, four-phonon and isotope scattering but none by spins, and wave-like tunnelling between branches, on forces from r²SCAN", "program": "The DFT code, phono3py 4.13 and FourPhonon 1.3, with our own scripts for the force constants", "known_error": "In our test of r²SCAN near 300 K on 44 crystals that are bonded in three dimensions, it lay typically 13% above single crystals' measured values and 50% above polycrystals', and one in ten was off by a factor of 2. None of those was a metal or a magnet, or held hydrogen."}, "notes": ["The crystal is taken as perfectly ordered, and any mixing of its elements on one kind of site, as in a solid solution, would usually lower the conductivity, and greatly if their masses differ widely.", "The conductivity is a mean over directions, for the perfect lattice as it is at 0 K, whether or not that survives to this temperature.", "The force constants were fitted to the forces in 142 randomly displaced supercells, with Born charges found by perturbation theory with PBEsol+U, on the crystal as relaxed in that, with a U of 2.8 eV on Cr.", "The forces are those of the ferromagnetic state that was calculated, at 0 K. Heat that the spins carry is left out, and so is their scattering of phonons. That scattering would lower the lattice's part, above all where the spins are disordered. In our test at 300 K, MnF₂, MnO and MnTe, and NiO and Fe₂O₃ with a U, came out at 0.7 to 1.4 times their measured conductivities, but Cr₂O₃ at 3.4 times.", "The strongest bonds set the cubic forces' share, which says little of a loosely held atom.", "The carriers' medians are weighted by the heat that each mode carries, and that of the free path needn't be the product of the other two. These medians follow whichever modes still carry the heat, so more scattering can raise them.", "Branches are counted from the lowest at each wavevector.", "The phonons' mesh has 1,089 wavevectors, and a listed mode's share of the heat is that of all its equivalent wavevectors together. The modes nearest Γ also stand for the longer waves that the mesh misses, so their shares, and those of the lowest frequencies, depend on the mesh.", "Tunnelling between branches is in the conductivity, and is left out of the shares of the heat and of the medians.", "The heat capacity and the diffusivity too are the vibrations' alone.", "Wavevectors q are in the reciprocal axes of the conventional cell.", "The remaining notes are on the crystal's structure and ground state.", "r²SCAN can choose the wrong magnetic order, or give one to a crystal that really has none."], "caution": "The crystal's structure or ground state is in some doubt; see the notes after the results.", "values": {"conductivity_W_per_m_K": 9.4, "conductivity_by_axis_W_per_m_K": {"a": 8.8, "b": 8.8, "c": 11}, "isotopically_pure_conductivity_W_per_m_K": 9.5, "conductivity_in_100_nm_grains_W_per_m_K": 5.7, "conductivity_by_axis_within_one_100_nm_grain_W_per_m_K": {"a": 5.3, "b": 5.3, "c": 6.5}, "frequency_below_which_heat_is_carried_in_100_nm_grains_cm-1": {"50%": 97, "90%": 223}, "percent_of_heat_by_the_lowest_three_branches_in_100_nm_grains": 62, "lattice_thermal_diffusivity_mm2_per_s": 4.9, "isochoric_heat_capacity_MJ_per_m3_K": 1.93, "heat_carriers": {"median_free_path_nm": 51, "median_speed_km_per_s": 3.3, "median_lifetime_ps": 12, "percent_of_heat_capacity_that_carries_half_the_heat": 1.1}, "frequency_below_which_heat_is_carried_cm-1": {"50%": 74, "90%": 191}, "percent_of_heat_by_frequency_cm-1": {"0 to 25": 5, "25 to 50": 27, "50 to 75": 19, "75 to 100": 18, "100 to 125": 8, "125 to 150": 5, "150 to 175": 5, "175 to 200": 4, "200 to 225": 3, "225 to 250": 3, "over 250": 3}, "percent_of_heat_by_branch": {"1": 31, "2": 20, "3": 25, "4": 3, "5": 2, "6": 2, "7 to 30": 18}, "modes_that_carry_the_most_heat": [{"branch": 3, "at": "q = (1/11, 0, 0)", "equivalent_wavevectors": 6, "frequency_cm-1": 37, "speed_km_per_s": 6.7, "lifetime_ps": 67, "percent_of_heat": 6.2}, {"branch": 1, "at": "q = (1/11, 0, 0)", "equivalent_wavevectors": 6, "frequency_cm-1": 20, "speed_km_per_s": 3.6, "lifetime_ps": 120, "percent_of_heat": 3.2}, {"branch": 1, "at": "q = (1/11, 0, 1/3)", "equivalent_wavevectors": 6, "frequency_cm-1": 30, "speed_km_per_s": 3.4, "lifetime_ps": 130, "percent_of_heat": 3.1}, {"branch": 1, "at": "q = (0, 1/11, 1/3)", "equivalent_wavevectors": 6, "frequency_cm-1": 30, "speed_km_per_s": 3.5, "lifetime_ps": 100, "percent_of_heat": 2.7}, {"branch": 3, "at": "q = (0, 0, 1/3)", "equivalent_wavevectors": 2, "frequency_cm-1": 43, "speed_km_per_s": 6.4, "lifetime_ps": 68, "percent_of_heat": 2.6}, {"branch": 2, "at": "q = (1/11, 0, 0)", "equivalent_wavevectors": 6, "frequency_cm-1": 24, "speed_km_per_s": 4.2, "lifetime_ps": 58, "percent_of_heat": 2.2}, {"branch": 3, "at": "q = (1/11, 0, 1/3)", "equivalent_wavevectors": 6, "frequency_cm-1": 59, "speed_km_per_s": 6.6, "lifetime_ps": 20, "percent_of_heat": 1.8}, {"branch": 2, "at": "q = (0, 1/11, 1/3)", "equivalent_wavevectors": 6, "frequency_cm-1": 32, "speed_km_per_s": 3.8, "lifetime_ps": 57, "percent_of_heat": 1.7}], "heat_capacity_weighted_anharmonic_linewidth_percent_of_frequency": 0.87, "cubic_forces_at_classical_thermal_displacements_percent_of_harmonic": 17, "four_phonon_percent_of_heat_carrying_phonons_scattering": 4, "tunnelling_percent_of_conductivity": 2}, "structure": {"cell": {"a": 6.248, "c": 16.925}, "sites": [["Sc", "6c", 0, 0, 0.1516], ["Cr", "6c", 0, 0, 0.3406], ["S", "18f", 0.0159, 0.3644, 0.921]], "relaxed_in": "r²SCAN", "starting_structure": "a calculated one from the Alexandria database"}, "ground_state": {"method": "r²SCAN", "program": "dft", "energy_above_hull_meV_per_atom": 61, "magnetic_order": "ferromagnetic", "kind_of_order_is_decided_in_this_method": false}, "notes_on_the_results": {"notes": ["The conductivity would be 4% higher without four-phonon scattering, and unchanged in the relaxation-time approximation.", "Our own correction for the longest sound waves, which phono3py's mesh samples poorly, gives 11% of the conductivity.", "The grains' walls are taken to scatter every phonon. The conductivity in grains includes 0.22 W/(m K) of tunnelling, which was calculated again with the walls' scattering added to the modes' widths. The values by axis within one grain include tunnelling.", "By the fitted force constants, the lowest optical mode at Γ is 142 cm⁻¹, with 61% of its kinetic energy on Sc and 35% on S; and the lowest mode of the waves that double the cell, at q = (0, 1/2, 1), is 89 cm⁻¹, with 54% of its kinetic energy on S, 25% on Cr and 21% on Sc. A mode can be low because its atoms are heavy, so these shares needn't show which atom is held most loosely.", "A separate calculation of its harmonic spectrum, by frozen waves, found no imaginary mode at its own wavevectors.", "The remaining notes are on the crystal's structure and ground state.", "The magnetic order is undecided, since the lowest states are too close to rank with confidence.", "The gap depends on the order: in r²SCAN and on the same k-points, another state, with opposed spins and no net moment, has a gap that is 0.22 eV wider.", "Without a U, the gap in r²SCAN of a compound with moments on an open d shell can be several times too narrow."]}, "run_times": {"this_property": ["Drawing of randomly displaced supercells: 1 s on 4 vCPUs (AMD EPYC).", "r²SCAN single point, 146 runs (spin-polarised): from 9 s (30 atoms, 9 k-points) to 58 s (50 atoms, 24 k-points) on 16 vCPUs, summing to 42 min.", "PBEsol+U single point, 2 runs (10 atoms, spin-polarised): 8 s (4×4×4 k-mesh) and 15 s (6×6×6 k-mesh) on 4 vCPUs.", "PBEsol+U relaxation (10 atoms, 100 k-points, spin-polarised, 5 steps): 9 s on 16 vCPUs (AMD EPYC).", "PBEsol+U single point with band energies, 2 runs (10 atoms, 6×6×6 k-mesh, spin-polarised): 10 s (bands at 56 k-points) and 12 s (bands at 146 k-points) on 16 vCPUs (AMD EPYC).", "PBEsol+U single point with band energies, 3 runs (10 atoms, 6×6×6 k-mesh, spin-polarised): from 15 s (bands at 15 k-points) to 20 s (bands at 45 k-points) on 4 vCPUs, summing to 53 s.", "PBEsol+U DFPT permittivity and Born charges with their ground state (10 atoms, 5×5×5 k-mesh, further k-points of its own for the field's response, spin-polarised): 33 s on 16 vCPUs (AMD EPYC).", "phono3py and FourPhonon, phonon Boltzmann transport with three-phonon scattering and randomly sampled four-phonon processes, after a fit of force constants to given forces (10 atoms, 1,089 three-phonon q-points): 3.5 min on 16 vCPUs (Intel Xeon).", "Together these used 12 vCPU-hours."]}}